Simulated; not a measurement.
{"material": "amorphous Y₀.₈Zr₀.₂O₁.₆ on 4H-SiC", "family": "amorphous insulators on GaN and silicon carbide", "design": {"channel": "4H-SiC", "host": "Y", "guest": "Zr", "share": 0.2, "nitrogen": 0}, "what": "one cell of amorphous Y₀.₈Zr₀.₂O₁.₆", "formula": "Y32Zr8O64", "method": "Quenched from the melt with the learned potential PET-MAD, which also gave the vibrations, and relaxed with its cell in r²SCAN (our DFT code). The gap with vibrations is from one snapshot, so its difference from the gap at rest is noisy. A gap is at Γ. It passes over one filled level for every 20 anions, and up to as many empty ones that are spread over fewer than ten atoms. The optical permittivity is from r²SCAN in VASP.", "check_against_measurements": {"summary": "Barriers for holes were compared with 18 photoemission values from three groups, mostly of simple oxides on GaN. A change of insulator within one group's values was 0.63 eV off, against 1.03 eV for predicting no change, but among the metal oxides alone it was hardly better than predicting no change. Barriers for electrons failed the same check (1.6 eV off, no better than no change), and oxynitrides, the interface's own dipole and the other properties are unchecked.", "properties": {"barrier for holes": {"bar": "missed, with an error in a change of 0.63 eV, where 0.5 was allowed and predicting no change gives 1.03", "least_change_taken_as_resolved": "0.65 eV"}}, "failed": {"barrier for electrons": "an error in a change of 1.63 eV, against a bar of 0.50 and 1.60 for predicting no change"}}, "known_limit": "Against 12 measured cases on GaN and SiC, ten of this method's conduction edges were within about 0.8 eV, as often high as low. MgO's was about 3 eV too low, and that of an oxide of Al and Ti 1.5 eV too high. So a change in the barrier for electrons between insulators was no better than predicting none.", "caveats": ["By our own rule, a cell is partly crystallised if its cations' strongest Bragg peak is over half a perfect crystal's. Glassy ones have 0.15 to 0.4 of it, and some lie between.", "The hybrid's gaps of these glasses can miss those of real films by about 2 eV either way. Silica's is 9.9 eV against a measured 8.9 (Afanas'ev and Stesmans, 2000), and MgO's barriers on GaN are 2.3 eV for holes and 0.1 for electrons, against a measured 1.2 and 2.8 (Supardan and colleagues, 2019)."], "quench_ps": 13.8, "partly_crystallised": false, "density_g_cm3": 4.95, "optical_permittivity_zz": 3.827, "gap_ev": {"r2scan": 4.248, "hse06": 5.243, "dielectric_dependent_pbe0": 6.078, "dielectric_dependent_pbe0_with_vibrations": 5.71}, "cations": {"Y": {"anions_around": 6.25, "median_bond_angstrom": 2.282}, "Zr": {"anions_around": 5.875, "median_bond_angstrom": 2.12}}, "largest_force_left_ev_angstrom": 0.058, "structure_from_learned_potential": {"lattice_angstrom": [[11.585, 0.0, 0.0], [0.0, 11.585, 0.0], [0.0, 0.0, 11.585]], "sites_fractional": [["O", 0.1423, 0.2209, 0.1326], ["O", 0.0503, 0.8951, 0.2988], ["O", 0.561, 0.5149, 0.8857], ["O", 0.9321, 0.5089, 0.26], ["O", 0.1398, 0.0773, 0.4209], ["O", 0.6082, 0.9145, 0.5765], ["Zr", 0.6871, 0.7696, 0.0894], ["Zr", 0.4127, 0.5958, 0.7819], ["Y", 0.604, 0.518, 0.5196], ["O", 0.9607, 0.2005, 0.3285], ["Y", 0.2516, 0.1026, 0.7798], ["O", 0.3631, 0.4346, 0.0055], ["O", 0.0199, 0.0349, 0.0573], ["Y", 0.6987, 0.6225, 0.8147], ["Y", 0.6643, 0.8864, 0.7529], ["O", 0.4507, 0.2249, 0.7608], ["Y", 0.1711, 0.6901, 0.6075], ["Zr", 0.2534, 0.5003, 0.3711], ["O", 0.3784, 0.4624, 0.4729], ["O", 0.9375, 0.3184, 0.0812], ["Y", 0.0471, 0.3568, 0.2329], ["Y", 0.8544, 0.9749, 0.9722], ["Y", 0.0936, 0.0698, 0.2355], ["O", 0.9298, 0.2939, 0.6332], ["O", 0.1103, 0.5108, 0.0327], ["O", 0.6075, 0.2933, 0.9556], ["Y", 0.0525, 0.2303, 0.5089], ["O", 0.1051, 0.399, 0.4198], ["O", 0.9825, 0.8275, 0.9298], ["O", 0.5756, 0.6044, 0.1385], ["Y", 0.7607, 0.2416, 0.0727], ["O", 0.3399, 0.6683, 0.9262], ["O", 0.4103, 0.8727, 0.3453], ["O", 0.7908, 0.8974, 0.132], ["Zr", 0.8092, 0.1095, 0.3873], ["O", 0.6796, 0.0675, 0.0011], ["Y", 0.5586, 0.2575, 0.3382], ["O", 0.4244, 0.1106, 0.032], ["O", 0.2703, 0.4937, 0.7351], ["Y", 0.2663, 0.5896, 0.0948], ["O", 0.8448, 0.9435, 0.7773], ["O", 0.516, 0.9815, 0.8195], ["O", 0.0157, 0.3675, 0.869], ["Y", 0.9655, 0.5664, 0.4471], ["Y", 0.5043, 0.7147, 0.2875], ["Y", 0.608, 0.3498, 0.7764], ["Y", 0.424, 0.9947, 0.1865], ["O", 0.9275, 0.0763, 0.5422], ["O", 0.7315, 0.4354, 0.0872], ["O", 0.0644, 0.1119, 0.8088], ["Y", 0.3288, 0.2698, 0.1079], ["O", 0.773, 0.5803, 0.4561], ["Y", 0.141, 0.8868, 0.0136], ["Y", 0.3564, 0.3498, 0.6237], ["O", 0.2444, 0.9611, 0.1739], ["O", 0.5007, 0.3323, 0.1682], ["O", 0.5112, 0.8365, 0.1001], ["O", 0.7723, 0.7416, 0.6789], ["O", 0.2379, 0.4217, 0.219], ["O", 0.333, 0.6362, 0.2726], ["O", 0.7174, 0.1782, 0.2489], ["O", 0.8141, 0.9397, 0.3785], ["Y", 0.2203, 0.8014, 0.3048], ["Y", 0.4229, 0.8376, 0.5467], ["O", 0.6973, 0.7405, 0.286], ["O", 0.3478, 0.7091, 0.6654], ["O", 0.0179, 0.5755, 0.6309], ["Zr", 0.9261, 0.7776, 0.7773], ["O", 0.0471, 0.8217, 0.6685], ["Y", 0.7342, 0.7796, 0.4806], ["Zr", 0.5518, 0.4482, 0.0534], ["O", 0.3946, 0.149, 0.2881], ["Zr", 0.5492, 0.1258, 0.9141], ["O", 0.8716, 0.164, 0.924], ["O", 0.4566, 0.2316, 0.5086], ["O", 0.732, 0.4705, 0.7006], ["O", 0.1512, 0.6339, 0.422], ["Y", 0.9236, 0.5154, 0.0318], ["O", 0.7208, 0.7932, 0.9219], ["O", 0.2226, 0.2385, 0.9183], ["Y", 0.316, 0.1059, 0.4632], ["O", 0.8261, 0.6623, 0.1159], ["Y", 0.5543, 0.1062, 0.6169], ["O", 0.2181, 0.8438, 0.4972], ["O", 0.6781, 0.1638, 0.4793], ["O", 0.4977, 0.4708, 0.6758], ["O", 0.6814, 0.1643, 0.7491], ["O", 0.3817, 0.0122, 0.6078], ["Y", 0.8815, 0.1341, 0.7264], ["Y", 0.741, 0.5396, 0.2585], ["Y", 0.4268, 0.8405, 0.9158], ["Y", 0.1958, 0.4213, 0.8894], ["O", 0.9279, 0.7534, 0.4405], ["Y", 0.9227, 0.4523, 0.7274], ["O", 0.5476, 0.694, 0.4738], ["O", 0.537, 0.7337, 0.7885], ["O", 0.1625, 0.7416, 0.1292], ["O", 0.2699, 0.9372, 0.8866], ["Zr", 0.0407, 0.2054, 0.9664], ["Y", 0.0299, 0.9193, 0.4934], ["O", 0.6163, 0.4339, 0.3588], ["Y", 0.8959, 0.8027, 0.2542], ["O", 0.8853, 0.6037, 0.8567], ["O", 0.2228, 0.2122, 0.6075]]}, "structure_after_r2scan": {"lattice_angstrom": [[11.619, 0.306, 0.116], [0.306, 11.474, 0.122], [0.116, 0.122, 11.582]], "sites_fractional": [["O", 0.1488, 0.2135, 0.1311], ["O", 0.051, 0.8917, 0.3014], ["O", 0.5581, 0.5184, 0.8865], ["O", 0.9372, 0.5197, 0.2527], ["O", 0.1478, 0.0729, 0.4178], ["O", 0.6035, 0.9244, 0.575], ["Zr", 0.6979, 0.7807, 0.1017], ["Zr", 0.4089, 0.6051, 0.7943], ["Y", 0.6187, 0.5243, 0.5333], ["O", 0.9619, 0.2018, 0.3282], ["Y", 0.2588, 0.1037, 0.774], ["O", 0.357, 0.4379, 0.9975], ["O", 0.0295, 0.0293, 0.0514], ["Y", 0.6988, 0.6283, 0.8259], ["Y", 0.6691, 0.8899, 0.7466], ["O", 0.4474, 0.2346, 0.7574], ["Y", 0.1884, 0.661, 0.6005], ["Zr", 0.2368, 0.5023, 0.3657], ["O", 0.3139, 0.5106, 0.5109], ["O", 0.9383, 0.3067, 0.0827], ["Y", 0.0503, 0.355, 0.2262], ["Y", 0.8646, 0.9666, 0.9714], ["Y", 0.0915, 0.0639, 0.2349], ["O", 0.9221, 0.2916, 0.6298], ["O", 0.1041, 0.5035, 0.0386], ["O", 0.6085, 0.2916, 0.9582], ["Y", 0.0494, 0.2263, 0.5064], ["O", 0.0981, 0.3961, 0.411], ["O", 0.998, 0.8212, 0.9201], ["O", 0.5753, 0.604, 0.1345], ["Y", 0.7634, 0.2354, 0.0759], ["O", 0.3356, 0.6885, 0.9415], ["O", 0.414, 0.8587, 0.3449], ["O", 0.829, 0.8775, 0.1372], ["Zr", 0.8068, 0.1217, 0.3981], ["O", 0.6875, 0.0591, 0.0124], ["Y", 0.5537, 0.2745, 0.34], ["O", 0.4324, 0.1082, 0.0361], ["O", 0.2652, 0.5131, 0.7501], ["Y", 0.2581, 0.5862, 0.0939], ["O", 0.8489, 0.9402, 0.7752], ["O", 0.5202, 0.9903, 0.8192], ["O", 0.0101, 0.3696, 0.8719], ["Y", 0.963, 0.56, 0.4469], ["Y", 0.5043, 0.6868, 0.2991], ["Y", 0.6032, 0.3527, 0.7785], ["Y", 0.4269, 0.9888, 0.1942], ["O", 0.9318, 0.0731, 0.5425], ["O", 0.7297, 0.4284, 0.087], ["O", 0.0685, 0.1114, 0.8032], ["Y", 0.332, 0.268, 0.1065], ["O", 0.7776, 0.564, 0.4497], ["Y", 0.1515, 0.8793, 0.0053], ["Y", 0.3475, 0.3639, 0.6314], ["O", 0.2503, 0.9478, 0.1685], ["O", 0.494, 0.3407, 0.1702], ["O", 0.5222, 0.8456, 0.1001], ["O", 0.7748, 0.7387, 0.6784], ["O", 0.2391, 0.414, 0.2162], ["O", 0.3298, 0.6287, 0.2654], ["O", 0.7178, 0.1961, 0.2575], ["O", 0.7939, 0.9574, 0.393], ["Y", 0.2276, 0.8007, 0.3058], ["Y", 0.4204, 0.8407, 0.5488], ["O", 0.6889, 0.733, 0.2834], ["O", 0.3474, 0.7194, 0.6772], ["O", 0.0307, 0.5534, 0.622], ["Zr", 0.9294, 0.7701, 0.7739], ["O", 0.0457, 0.7959, 0.6553], ["Y", 0.7326, 0.7905, 0.464], ["Zr", 0.5523, 0.4527, 0.0546], ["O", 0.4024, 0.1514, 0.2895], ["Zr", 0.5604, 0.1235, 0.9202], ["O", 0.874, 0.1596, 0.9229], ["O", 0.4456, 0.2557, 0.5045], ["O", 0.7293, 0.4732, 0.7086], ["O", 0.131, 0.6388, 0.3938], ["Y", 0.9195, 0.4993, 0.0203], ["O", 0.7217, 0.8007, 0.9258], ["O", 0.2215, 0.2354, 0.9135], ["Y", 0.3143, 0.126, 0.4619], ["O", 0.8193, 0.6472, 0.1037], ["Y", 0.5484, 0.1163, 0.6194], ["O", 0.2224, 0.8247, 0.4944], ["O", 0.673, 0.189, 0.4891], ["O", 0.4912, 0.4775, 0.6764], ["O", 0.6788, 0.1602, 0.7531], ["O", 0.3763, 0.0234, 0.6056], ["Y", 0.8822, 0.1308, 0.727], ["Y", 0.7421, 0.5364, 0.2551], ["Y", 0.4388, 0.8499, 0.9237], ["Y", 0.1902, 0.4194, 0.8917], ["O", 0.9186, 0.7491, 0.4222], ["Y", 0.9217, 0.4492, 0.7229], ["O", 0.5524, 0.6972, 0.4856], ["O", 0.5381, 0.739, 0.7928], ["O", 0.133, 0.7352, 0.1394], ["O", 0.2783, 0.9456, 0.8863], ["Zr", 0.0441, 0.1968, 0.9632], ["Y", 0.0262, 0.9049, 0.4895], ["O", 0.5864, 0.4667, 0.3605], ["Y", 0.9526, 0.7524, 0.2261], ["O", 0.8892, 0.601, 0.8513], ["O", 0.2177, 0.2274, 0.6045]]}, "run_times": ["r²SCAN and HSE06 on the channel's crystal in our DFT code (8 atoms): 8 s on 16 vCPUs (Intel Xeon).", "melt, quench and vibrations of the glass with PET-MAD, 6 runs (104 atoms): 812 to 2,100 s each on 4 vCPUs (AMD EPYC, Intel Xeon).", "r²SCAN relaxation of the glass in our DFT code, 6 runs (104 atoms): 89 to 534 s each on 16 vCPUs (AMD EPYC).", "levels of the glass in our DFT code, once with HSE06 and twice with dielectric-dependent PBE0, 6 runs (104 atoms): 220 to 393 s each on 16 vCPUs (AMD EPYC).", "melt and quench of the insulator on the channel with PET-MAD, 10 runs (271 atoms): 787 to 5,941 s each on 16 vCPUs (AMD EPYC, Intel Xeon).", "r²SCAN relaxation of the stack in our DFT code, 10 runs (367 atoms): 215 to 687 s each on 16 vCPUs (AMD EPYC, Intel Xeon)."]}